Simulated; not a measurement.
{"step": "MoO2(C2H4)Cl* → MoO2Cl* + C2H4*", "face": "Mo(110)", "about": "Part of a network of reactions for the thermal atomic layer deposition of Mo on itself. The slab was cut from the crystal at rev-vdW-DF2's lattice (a = 3.149 Å), and is 6.7 Å thick, with its lowest 50% of atoms held. In rev-vdW-DF2's tests of this slab with Cl, CO and an adatom, a finer k-mesh than the energies' moved an energy of adsorption by up to 0.03 eV (1.5%), a wider cell (where the site was the same) by 0.02 eV (0.8%), and more held layers by 0.02 eV (0.9%), where the percentages are of those energies' mean size. ", "method": "Plane-wave PAW DFT in our DFT code. rev-vdW-DF2 made the structures and vibrations, from starts that learned potentials proposed, and r²SCAN+rVV10, optB88-vdW and RPBE are single points on those structures. optB88-vdW is close kin to rev-vdW-DF2, so their agreement shows little, and RPBE has no dispersion, so it binds large fragments too weakly. A star marks what is adsorbed. Each fragment is alone in its cell on a clean face, where a film that grows is crowded and rough. Energies are electronic, with no zero-point energy unless they say so. The slab is Mo64, with its lowest 32 atoms held, in a cell of 1.12 nm² by 22.5 Å, with a dipole correction. Its k-mesh is 2×2 shifted for structures and 3×3 for energies, which are extrapolated from a Gaussian smearing of 0.2 eV. Each energy had a search for lower electronic states. rev-vdW-DF2's also tested for a magnet, and the other methods have spin only where it found one. Wavenumbers are with the slab held still, so by the reduced mass the stretch of a bond to one of its atoms is too low, by up to about half where that atom is much the lighter. Reactants and products are each at their lowest found, and apart, from runs that aren't among those timed here. Atoms count as bonded within 1.22 times the sum of their covalent radii plus 0.1 Å, and hollows of different stacking aren't told apart.", "search": "The learned potential PET-MAD began 32 scans, and refined the lowest, which it also tried at 24 other places. Another learned potential climbed from 32 copies of the lowest tops. DFT tried 3 of the lowest paths, and a lower one may exist. Moves between sites and conformers are taken to be faster than the step. One calculator jumped between all these structures, which is the likely cause of any warning on its trajectory's energy.", "known_errors": ["Against 15 barriers of small molecules on Ru, Rh, Ir and NiAl, derived from measurements (three are those of functionals that match molecular beams, one of them RPBE), the mean absolute error was 0.41 eV (46% of the mean size) in rev-vdW-DF2, 0.50 (55%) in r²SCAN+rVV10, 0.35 (39%) in optB88-vdW and 0.16 (18%) in RPBE. On average rev-vdW-DF2 put the 7 from the gas 0.56 eV (77%) too low, the 5 splittings on the surface 0.29 eV (31%) too low and the 3 recombinations 0.28 eV (22%) too high. In rev-vdW-DF2, 29 differences between them of over 0.2 eV (0.87 on average) were 58% off, and 86% had the right sign. So rev-vdW-DF2 missed our pass mark (0.2 eV and 25%, with differences under 50% off and 85% right in sign). RPBE met it. Trends between faces are barely tested. No measured case had a halogen, a precursor or a large ligand, or was on Mo or a silicide.", "In all 26 whole reactions that were checked against tabulated enthalpies (of metal halides, carbonyls and RuO₄), all four methods put the way from the gaseous precursor to the film too far uphill, by a mean 1.6 to 1.9 eV a molecule (47% to 57% of the mean size). Their spread doesn't show this error, and how it's shared among the steps is unknown.", "A random 162 steps were searched again on PET-MAD alone, about three times as hard and from another seed. In rev-vdW-DF2 its top was over 0.1 eV lower (about 14% of a typical barrier) in 24, and that much higher in 11. Only 10 of the lower ones were converged saddles that lead to the products, and those were at most 0.5 eV lower.", "As a test of the program alone, VASP made r²SCAN+rVV10 single points on the same structures for 1099 steps of smaller fragments without spin. Its barriers differed from our DFT code's by a mean 0.004 eV (0.6% of their mean size), and by at most 0.03."], "outcome": "The top is a saddle that was converged on DFT's forces, with a negative curvature along its mode. DFT relaxations from its two sides gave the structures before and after it. Those could stop at 0.05 eV/Å, so either may be a shelf and no true minimum.", "top_above_the_reactants_eV": {"r²SCAN+rVV10": 0.98, "optB88-vdW": 0.76, "RPBE": 0.63}, "reaction_energy_eV": {"rev-vdW-DF2": -0.19, "r²SCAN+rVV10": -0.22, "optB88-vdW": -0.23, "RPBE": -0.39, "range": "0.20 eV, 78% of their mean size (0.04 eV without RPBE)", "signs": "agree"}, "rates": {"about": "By transition-state theory, at kT/h over the highest in free energy of the top and the two sides, with no tunnelling, diffusion or count of equivalent paths. Where two fragments meet, a constant is per site, and is to be multiplied by both coverages. The adsorbate's atoms vibrate harmonically on a rigid slab, with imaginary modes and those under 50 cm⁻¹ raised to that, which understates the entropy of what is loosely bound.", "°C": [200, 300, 400], "forward": {"rev-vdW-DF2_zero_point_change_to_the_top_eV": -0.01, "rev-vdW-DF2_prefactor_over_the_top_at_300_°C_per_s": "2.6e+13", "log10_rate_constant_per_s": {"rev-vdW-DF2": [4.5, 6.1, 7.2], "r²SCAN+rVV10": [3.0, 4.9, 6.2], "optB88-vdW": [5.4, 6.8, 7.9], "RPBE": [6.8, 8.0, 8.8], "range": [3.8, 3.1, 2.6], "range_without_RPBE": [2.4, 1.9, 1.7]}}, "backward": {"rev-vdW-DF2_zero_point_change_to_the_top_eV": 0.0, "rev-vdW-DF2_prefactor_over_the_top_at_300_°C_per_s": "9.3e+12", "log10_rate_constant_per_s": {"rev-vdW-DF2": [1.9, 3.8, 5.2], "r²SCAN+rVV10": [0.2, 2.4, 4.0], "optB88-vdW": [2.4, 4.3, 5.6], "RPBE": [2.1, 4.0, 5.4], "range": [2.2, 1.9, 1.6], "range_without_RPBE": [2.2, 1.9, 1.6]}}}, "in_rev-vdW-DF2": {"apart": {"MoO2(C2H4)Cl*": "Mo to 4 Mo; C to 1 Mo; C to 3 Mo; H to 1 Mo; Cl to 2 Mo; O to 3 Mo (×2)", "MoO2Cl*": "Mo to 4 Mo; Cl to 1 Mo; O to 3 Mo (×2)", "C2H4*": "C to 2 Mo; H to 1 Mo (×2); C to 3 Mo"}, "along_the_path": {"before": {"eV_against_the_top_on_the_structures_mesh": -0.6, "parting_Mo1–C5_Å": 2.27, "bonded": "Mo to 3 Mo; C to 3 Mo; H to 1 Mo; C to 1 Mo; Cl to 2 Mo; O to 1 Mo; O to 3 Mo"}, "top": {"eV_against_the_top_on_the_structures_mesh": 0.0, "parting_Mo1–C5_Å": 2.61, "bonded": "Mo to 4 Mo; C to 3 Mo; C to 1 Mo; Cl to 2 Mo; O to 1 Mo; O to 2 Mo"}, "after": {"eV_against_the_top_on_the_structures_mesh": -0.38, "parting_Mo1–C5_Å": 3.7, "bonded": "Mo to 4 Mo; C to 3 Mo; H to 1 Mo; C to 1 Mo; Cl to 2 Mo; O to 1 Mo; O to 2 Mo"}}, "at_the_top": {"bonds_to_the_slab_Å": {"Mo1–Mo(s)": [2.35, 2.91, 3.19, 3.42], "C2–Mo(s)": [2.24, 2.52, 2.52], "C5–Mo(s)": [2.22], "Cl8–Mo(s)": [2.55, 2.9], "O9–Mo(s)": [1.97], "O10–Mo(s)": [2.12, 2.2]}, "own_bonds_Å": {"Mo1–C5": 2.61, "C2–C5": 1.5, "Mo1–Cl8": 2.58, "Mo1–O9": 1.86, "Mo1–O10": 1.99}, "bader_charge_e": -2.15, "bader_charges_e": {"Mo1": 1.28, "C2": -0.41, "C5": -0.34, "Cl8": -0.62, "O9": -0.96, "O10": -1.1}, "work_function_eV": {"clean": 4.84, "with_it": 4.49}, "d_band_centre_of_the_bonded_atoms_when_clean_eV": -0.21, "largest_move_of_a_slab_atom_Å": 0.26, "wavenumbers_cm-1": "82i 62 79 125 165 173 202 209 212 231 289 353 374 416 443 450 596 619 637 886 901 1020 1059 1125 1275 1353 2641 2693 2713 3026", "structure_Å": "Mo1 0.00 0.00 2.00; C2 3.67 -0.27 1.85; H3 4.68 0.11 2.18; H4 3.61 -1.35 2.18; C5 2.52 0.56 2.34; H6 1.90 0.03 3.11; H7 2.81 1.54 2.75; Cl8 -0.03 2.56 2.32; O9 0.64 -1.74 2.11; O10 -1.91 -0.47 1.68; Mo(s) 2.51 0.57 0.12; Mo(s) -2.03 -2.00 0.11; Mo(s) 0.80 -2.13 0.19; Mo(s) -0.19 0.63 -0.25; Mo(s) 3.46 -2.00 0.03; Mo(s) 5.27 0.49 0.07; Mo(s) 1.64 3.13 0.02; Mo(s) -1.12 3.16 0.09; Mo(s) -2.94 0.53 0.12"}}, "run_times": ["a search for a fragment's poses with the learned potential PET-MAD (74 atoms): 765 s on 16 vCPUs (Intel Xeon).", "a search for a step's saddles with the learned potential PET-MAD (74 atoms): 1,056 s on 16 vCPUs (AMD EPYC).", "rev-vdW-DF2 search for a saddle and its ends in our DFT code, with the learned potential PET-MAD choosing the steps, 2 runs (74 atoms): 176 to 3,093 s each on 16 vCPUs (AMD EPYC).", "rev-vdW-DF2 relaxation of a slab in our DFT code (64 atoms): 29 s on 16 vCPUs (AMD EPYC).", "rev-vdW-DF2 single point on a slab in our DFT code, with a search for lower electronic states, 3 runs (64 to 74 atoms): 19 to 404 s each on 16 vCPUs (AMD EPYC, Intel Xeon).", "r²SCAN+rVV10 single point on a slab in our DFT code, with a search for lower electronic states, 2 runs (64 to 74 atoms): 123 to 349 s each on 16 vCPUs (AMD EPYC, Intel Xeon).", "optB88-vdW single point on a slab in our DFT code, with a search for lower electronic states, 2 runs (64 to 74 atoms): 37 to 123 s each on 16 vCPUs (AMD EPYC).", "RPBE single point on a slab in our DFT code, with a search for lower electronic states, 2 runs (64 to 74 atoms): 32 to 45 s each on 16 vCPUs (AMD EPYC).", "searches for saddles and their ends with a learned potential, and not DFT (74 atoms): 22 s on one shared H100.", "rev-vdW-DF2 force constants of an adsorbate by finite differences in our DFT code, 2 runs (74 atoms): 836 to 1,106 s each on 16 vCPUs (AMD EPYC, Intel Xeon)."]}